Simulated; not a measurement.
{"formula": "BiI", "space_group": "C2/m", "property": "electric field gradients and quadrupole couplings", "method": {"name": "r²SCAN+rVV10", "program": "dft", "known_error": "In our tests on 74 crystals, 83 quadrupole couplings of various elements lay typically 10% from the measured ones, and within 25% four times in five, though small ones can be far off."}, "notes": ["The gradients are for atoms at rest. Vzz is the tensor's principal value of largest size. A coupling is the size of eQVzz/h, for the isotope's tabulated quadrupole moment Q (Stone, IAEA, INDC(NDS)-0833, 2021, and for Bi arXiv:2503.19488). A site's number counts its element's sites in the structure's order. The gradients are calculated with harder PAW data than usual, which can change the gradients at elements other than Bi by about a tenth.", "Spin–orbit coupling is left out, which can move the gradients at and beside Bi and I. In our tests it moved some heavy elements' by next to nothing, and Bi's in Bi₂Se₃ by over half.", "The remaining notes are on the crystal's structure and ground state.", "Without spin–orbit coupling, the gap in r²SCAN+rVV10 of a compound of Pb, Bi or Po can be far wider than the real one, as it is in PbTe and Bi₂Te₃.", "With spin–orbit coupling a gap in r²SCAN+rVV10 is usually too narrow, so it needn't be nearer the real one than the gap without."], "caution": "Some of these results are doubtful; see the notes after them.", "values": {"sites": {"Bi1": {"Vzz_1e21_V_per_m2": 14.9, "asymmetry": 0.97, "Vzz_axis": "towards a neighbouring Bi", "isotope": "209Bi", "quadrupole_coupling_size_MHz": 152, "highest_NQR_line_MHz": 23.3}, "Bi2": {"Vzz_1e21_V_per_m2": -131, "asymmetry": 0.02, "Vzz_axis": "along c (towards a neighbouring Bi)", "isotope": "209Bi", "quadrupole_coupling_size_MHz": 1339, "highest_NQR_line_MHz": 223}, "I1": {"Vzz_1e21_V_per_m2": -31.2, "asymmetry": 0.1, "isotope": "127I", "quadrupole_coupling_size_MHz": 519, "highest_NQR_line_MHz": 155}, "I2": {"Vzz_1e21_V_per_m2": -42.0, "asymmetry": 0.09, "isotope": "127I", "quadrupole_coupling_size_MHz": 698, "highest_NQR_line_MHz": 209}}}, "structure": {"cell": {"a": 14.805, "b": 4.363, "c": 10.571, "beta": 108.4}, "sites": [["Bi", "4i", 0.1772, 0, 0.4898], ["Bi", "4i", 0.2065, 0, 0.7896], ["I", "4i", 0.1354, 0, 0.1192], ["I", "4i", 0.4511, 0, 0.2739]], "relaxed_in": "r²SCAN+rVV10", "starting_structure": "a measured one from the Crystallography Open Database"}, "ground_state": {"method": "r²SCAN+rVV10", "program": "dft", "energy_above_hull_meV_per_atom": 12, "magnetic_order": "none"}, "notes_on_the_results": {"notes": ["By Löwdin's projections, Bi1's p orbital along the axis of Vzz holds 0.97 electrons, and the two across it 1.04 each on average; Bi2's p orbital along the axis of Vzz holds 1.16 electrons, and the two across it 0.72 each on average. These counts move charge from anions to cations, so they compare only between sites with like neighbours, and to about 0.03 electron. In our tests such counts followed large changes of a gradient, but not always those of about 10%.", "Where the asymmetry is near 1, Vzz's sign and axis say little."]}, "run_times": {"this_property": ["r²SCAN+rVV10 single point with electric field gradients (8 atoms, 120 k-points, 800 eV cutoff): 79 s on 4 vCPUs (AMD EPYC).", "r²SCAN+rVV10 single point (8 atoms, 120 k-points): 34 s on 4 vCPUs (AMD EPYC).", "Together these used 7.5 vCPU-minutes."]}}